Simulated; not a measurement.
{"film": "amorphous La₂Si₂O₇", "guest": "Mn", "method": "Plane-wave PAW DFT in our DFT code, at Γ, in fixed periodic cells with one added atom of the guest. Many starts were proposed by a learned potential, and r²SCAN found every structure here, with a cutoff of 330 eV, coarse grids and a held total spin. Energies are single points at those structures, with a free spin and the program's search for lower electronic states, in r²SCAN, r²SCAN+rVV10 and PBEsol at 570 eV, and in HSE06 and DD-PBE0 at 510 eV. (The cutoffs are smooth, and the program's warnings quote their upper ends, 10% higher.) Another method may prefer another site, spin or path than r²SCAN's. DD-PBE0 is PBE0 with 1/ε∞ of exact exchange, here 0.31. A full shell with a wide gap was tested for a magnetic state only in r²SCAN. There is no spin–orbit coupling, and no thermal or zero-point term. A cell's highest filled and lowest empty Kohn–Sham levels are given where they lie at the guest, shifted for its images, which can put them outside the gap.", "cells": "The film is modelled by 6 periodic cells, with no surface, which were chosen from 8 for a low energy, a wide gap and few dangling bonds. First the learned potential PET-MAD-S 1.6 quenched them from the melt at a median rate of about 70 K/ps, with springs to keep hot anions from pairing. r²SCAN, in an earlier build of our DFT code, then aged each by keeping whichever of over 100 local disturbances lowered it, and r²SCAN+rVV10 relaxed it to zero stress. This record uses 2 of them.", "check_against_measurements": "We found no measured energy of solution or charge level to check these against. Ten ions' bonds in silica, two silicate glasses and As₂Se₃ were a mean of 3.7% from those in X-ray absorption, and mostly too long, which missed our mark of 3%. The measured ions have compensating charges nearby, which these lack, and six are in a glass of another composition.", "known_errors": "Cells scatter by a median 0.14 eV, and in 10 trials another seed's first search moved the stablest energy by a mean of 0.15 eV (each about 6% of a typical one), and at worst by 0.65 eV. In cells four times as large, 9 energies at charge +1 moved by a mean of 0.02 eV (about 1%), 16 at +2 by 0.10 eV (2%), and 10 at higher charges by 0.25 eV (5%), and at worst by 0.53 eV. About a tenth of charged sites have a potential that is centred away from the guest, and can be further off. VASP's r²SCAN, at the same structures, differed from 21 energies of solution by a mean of 0.04 eV (1.5%). A search twice as hard found a site over 0.1 eV lower for 16 of 81 charges, and ended that much higher for 3. Real films have rarer and deeper sites, and other defects, than a few small cells do, and their density may differ.", "film_alone": {"atoms_in_a_cell": {"La": 20, "O": 70, "Si": 20}, "density_g_per_cm3": 4.71, "r²SCAN_permittivity_at_Γ_as_a_median_of_three_cells": {"static": 13.55, "optical": 3.24}, "gap_at_Γ_eV": {"r²SCAN": 4.78, "r²SCAN+rVV10": 4.72, "PBEsol": 4.19, "HSE06": 6.01, "DD-PBE0": 7.32}}, "definitions": "An energy of solution is that of moving one atom from its own crystal (Mn started in its antiferromagnetic tetragonal (γ) form, which in r²SCAN and r²SCAN+rVV10 slides to bcc, relaxed in each semilocal method on a dense mesh), or from the vacuum, to the lowest site found in a cell. Any electrons go to or from the middle of that method's gap. A real contact sets another Fermi level, and each eV higher adds the charge × 1 eV, so a negative energy needn't mean that the metal dissolves. A charge is the whole cell's, and needn't be the guest's oxidation state. Its images are corrected by Kumagai and Oba's scheme. Charges from 0 to +4 were tried. A learned potential relaxed over 100 starts in a cell, in its voids and its bonds, and at each charge r²SCAN relaxed the lowest few and some others. In cell 1 r²SCAN also started from low sites found there for W, Mg and Ga. In cell 2 r²SCAN also started from low sites found there for Au, Mo and Pt. The guest replaces no atom, so a slow reaction with the film could end lower. A charge has values only if r²SCAN leaves no loose electron, hole or spin in the film in at least half of the cells, though the film's own bonds may take up or give a pair of electrons. A level under 0 or over the gap lies in a band. Two of the film's atoms count as bonded up to 0.33 Å over their covalent radii's sum, unless both are Si, Ge, B or P and they share two or more N, O or C neighbours. A bond is listed as broken or made only if their distance also changes by over 0.5 Å, and a metal's contacts with metals, Si or Ge aren't listed.", "stablest_charge_at_mid-gap": {"r²SCAN": "+2", "r²SCAN+rVV10": "+2", "PBEsol": "+3", "HSE06": "+2", "DD-PBE0": "+2"}, "its_mean_energy_of_solution_eV": {"from_its_crystal": {"PBEsol": -0.6}, "from_the_free_atom": {"r²SCAN": -4.86, "r²SCAN+rVV10": -5.27, "PBEsol": -5.15, "HSE06": -4.56, "DD-PBE0": -4.81}}, "references'_moments_μB": {"the_free_atom": 5.0, "an_atom_of_its_crystal": {"r²SCAN": 3.7, "r²SCAN+rVV10": 3.7, "PBEsol": 0.9}}, "mean_charge_levels_over_the_valence_edge_eV": {"r²SCAN": {"+4/+3": 0.31, "+3/+2": 2.24, "+2/0": 3.55}, "r²SCAN+rVV10": {"+4/+3": 0.3, "+3/+2": 2.23, "+2/0": 3.53}, "PBEsol": {"+4/+3": 0.38, "+3/+2": 2.21, "+2/0": 3.17}, "HSE06": {"+4/+3": 0.76, "+3/+2": 2.61, "+2/0": 4.36}, "DD-PBE0": {"+4/+3": 1.4, "+3/+2": 3.21, "+2/0": 5.15}}, "methods_agree_on": {"the_stablest_charge": false, "the_sign_from_its_crystal": true, "the_sign_from_the_free_atom": true}, "by_charge": {"0": {"mean_from_its_crystal_eV": {"r²SCAN": 0.69, "r²SCAN+rVV10": 0.52, "PBEsol": 1.67}, "mean_from_the_free_atom_eV": {"r²SCAN": -2.53, "r²SCAN+rVV10": -2.94, "PBEsol": -2.88, "HSE06": -1.84, "DD-PBE0": -1.82}, "r²SCAN_lowest_sites": {"cell 1": {"from_its_crystal_eV": 0.23, "film's_bonds_changed": {"broken": {"La–O": 32, "Si–O": 2}, "made": {"La–O": 36, "Si–O": 1}}, "neighbours_Å": "O 2.02, O 2.06, O 2.13, O 2.32, O 2.38, O 2.54", "guest's_Bader_charge_e": 1.49, "cell's_moment_μB": 5.0, "guest's_Hirshfeld_moment_μB": 4.48, "highest_filled_level": {"over_the_film's_valence_edge_eV": 2.22, "share_on_the_guest": 0.04}}, "cell 2": {"from_its_crystal_eV": 1.15, "film's_bonds_changed": {"broken": {"La–O": 11, "Si–O": 1}, "made": {"La–O": 12}}, "neighbours_Å": "O 1.98, O 2.11, O 2.16, Si 2.50, La 3.44", "guest's_Bader_charge_e": 1.13, "cell's_moment_μB": 5.0, "guest's_Hirshfeld_moment_μB": 4.46, "highest_filled_level": {"over_the_film's_valence_edge_eV": 1.85, "share_on_the_guest": 0.37}, "lowest_empty_level": {"over_the_film's_valence_edge_eV": 4.24, "share_on_the_guest": 0.62}}}}, "+1": {"mean_from_its_crystal_eV": {"r²SCAN": -0.08, "r²SCAN+rVV10": -0.27, "PBEsol": 0.97}, "mean_from_the_free_atom_eV": {"r²SCAN": -3.3, "r²SCAN+rVV10": -3.73, "PBEsol": -3.58, "HSE06": -2.61, "DD-PBE0": -2.68}, "r²SCAN_lowest_sites": {"cell 1": {"from_its_crystal_eV": -0.35, "charge_correction_in_that_eV": 0.13, "film's_bonds_changed": {"broken": {"La–O": 42, "Si–O": 2}, "made": {"La–O": 39, "Si–O": 2}}, "neighbours_Å": "O 1.98, O 2.16, O 2.18, O 2.18", "guest's_Bader_charge_e": 1.08, "cell's_moment_μB": 4.0, "guest's_Hirshfeld_moment_μB": 4.21}, "cell 2": {"from_its_crystal_eV": 0.2, "charge_correction_in_that_eV": 0.07, "film's_bonds_changed": {"broken": {"La–O": 6, "Si–O": 1}, "made": {"La–O": 2, "Si–O": 1}}, "neighbours_Å": "O 1.92, O 1.94, O 2.16, O 2.16", "guest's_Bader_charge_e": 1.11, "cell's_moment_μB": 4.0, "guest's_Hirshfeld_moment_μB": 4.13}}}, "+2": {"mean_from_its_crystal_eV": {"PBEsol": -0.49}, "mean_from_the_free_atom_eV": {"r²SCAN": -4.86, "r²SCAN+rVV10": -5.27, "PBEsol": -5.04, "HSE06": -4.56, "DD-PBE0": -4.81}, "r²SCAN_lowest_sites": {"cell 1": {"charge_correction_in_that_eV": 0.42, "film's_bonds_changed": {"broken": {"La–O": 26}, "made": {"La–O": 25}}, "neighbours_Å": "O 2.08, O 2.10, O 2.20, O 2.25, O 2.29, O 2.39", "guest's_Bader_charge_e": 1.53, "cell's_moment_μB": 5.0, "guest's_Hirshfeld_moment_μB": 4.51, "highest_filled_level": {"over_the_film's_valence_edge_eV": 1.26, "share_on_the_guest": 0.64}}, "cell 2": {"from_its_crystal_eV": -1.41, "charge_correction_in_that_eV": 0.34, "film's_bonds_changed": {"broken": {"La–O": 8, "Si–O": 1}, "made": {"La–O": 5, "Si–O": 1}}, "neighbours_Å": "O 1.93, O 1.96, O 2.00, O 2.13", "guest's_Bader_charge_e": 1.46, "cell's_moment_μB": 5.0, "guest's_Hirshfeld_moment_μB": 4.4, "highest_filled_level": {"over_the_film's_valence_edge_eV": 1.19, "share_on_the_guest": 0.62}, "atoms_within_3.6_Å_of_the_guest_xyz": "O 0.25 -1.81 0.62; O -0.12 0.54 -1.88; O 0.70 0.96 1.61; O -1.96 0.48 0.67; O -0.55 2.84 -0.61; La 1.70 2.27 -1.50; La -2.39 1.56 -1.49; Si 2.16 1.56 1.88; Si 0.73 -2.47 2.05; Si -3.02 -0.66 1.28; O 2.96 1.51 0.48; O 0.37 -2.74 -2.05; La -1.31 1.48 2.82; O -2.86 -2.01 0.39"}}}, "+3": {"mean_from_its_crystal_eV": {"r²SCAN": -1.49, "r²SCAN+rVV10": -1.69, "PBEsol": -0.6}, "mean_from_the_free_atom_eV": {"r²SCAN": -4.71, "r²SCAN+rVV10": -5.15, "PBEsol": -5.15, "HSE06": -4.16, "DD-PBE0": -4.36}, "r²SCAN_lowest_sites": {"cell 1": {"from_its_crystal_eV": -1.63, "charge_correction_in_that_eV": 0.96, "film's_bonds_changed": {"broken": {"La–O": 43, "Si–O": 2}, "made": {"La–O": 40, "Si–O": 2}}, "neighbours_Å": "O 1.78, O 1.97, O 1.99, O 2.01, O 2.28", "guest's_Bader_charge_e": 1.78, "cell's_moment_μB": 4.0, "guest's_Hirshfeld_moment_μB": 3.63, "highest_filled_level": {"over_the_film's_valence_edge_eV": 0.14, "share_on_the_guest": 0.3}, "lowest_empty_level": {"over_the_film's_valence_edge_eV": 2.65, "share_on_the_guest": 0.56}, "atoms_within_3.6_Å_of_the_guest_xyz": "O 0.15 0.82 -1.57; O 1.91 -0.49 0.04; O -1.61 0.97 0.64; O 0.01 -0.85 1.83; O -0.64 -1.95 -1.00; Si -3.10 0.33 0.50; Si 3.20 0.54 0.20; Si 0.01 -0.19 3.36; Si 0.10 -3.34 -0.63; O 2.69 2.11 0.33; O -3.14 -1.30 0.57; La -0.55 -0.64 -3.37"}, "cell 2": {"from_its_crystal_eV": -1.34, "charge_correction_in_that_eV": 0.71, "film's_bonds_changed": {"broken": {"La–O": 32, "Si–O": 3}, "made": {"La–O": 33, "Si–O": 3}}, "neighbours_Å": "O 1.77, O 1.83, O 1.98, O 2.03", "guest's_Bader_charge_e": 1.69, "cell's_moment_μB": 4.0, "guest's_Hirshfeld_moment_μB": 3.56, "highest_filled_level": {"over_the_film's_valence_edge_eV": 0.58, "share_on_the_guest": 0.43}, "lowest_empty_level": {"over_the_film's_valence_edge_eV": 2.95, "share_on_the_guest": 0.54}}}}, "+4": {"mean_from_its_crystal_eV": {"r²SCAN": 0.6, "r²SCAN+rVV10": 0.37, "PBEsol": 1.12}, "mean_from_the_free_atom_eV": {"r²SCAN": -2.62, "r²SCAN+rVV10": -3.09, "PBEsol": -3.44, "HSE06": -1.92, "DD-PBE0": -2.1}, "r²SCAN_lowest_sites": {"cell 1": {"from_its_crystal_eV": 0.86, "charge_correction_in_that_eV": 1.77, "film's_bonds_changed": {"broken": {"La–O": 43, "Si–O": 2}, "made": {"La–O": 40, "Si–O": 2}}, "neighbours_Å": "O 1.75, O 1.93, O 1.93, O 1.96, O 2.19", "guest's_Bader_charge_e": 1.88, "cell's_moment_μB": 3.0, "guest's_Hirshfeld_moment_μB": 3.4, "highest_filled_level": {"over_the_film's_valence_edge_eV": -0.9, "share_on_the_guest": 0.36}, "lowest_empty_level": {"over_the_film's_valence_edge_eV": -0.09, "share_on_the_guest": 0.2}, "atoms_within_3.6_Å_of_the_guest_xyz": "O 0.16 0.86 -1.51; O -1.53 1.00 0.60; O 0.06 -0.79 1.76; O 1.91 -0.39 -0.02; O -0.54 -1.85 -1.05; Si -3.04 0.35 0.47; Si 3.24 0.61 0.13; Si 0.08 -0.13 3.32; O -3.03 -1.27 0.55; Si 0.18 -3.27 -0.71; O 2.74 2.19 0.25; O 0.35 -3.44 0.90"}, "cell 2": {"from_its_crystal_eV": 0.34, "charge_correction_in_that_eV": 1.53, "film's_bonds_changed": {"broken": {"La–O": 32, "Si–O": 3}, "made": {"La–O": 33, "Si–O": 3}}, "neighbours_Å": "O 1.67, O 1.72, O 1.84, O 2.03", "guest's_Bader_charge_e": 1.85, "cell's_moment_μB": 3.0, "guest's_Hirshfeld_moment_μB": 2.67, "highest_filled_level": {"over_the_film's_valence_edge_eV": -0.08, "share_on_the_guest": 0.44}, "lowest_empty_level": {"over_the_film's_valence_edge_eV": 1.04, "share_on_the_guest": 0.54}}}}}, "doubts": ["Some of these results are doubtful; see the notes after them."], "notes_on_the_results": {"doubts": ["At charge +2 in cell 1, the film ends 0.11 eV lower in r²SCAN once the guest is taken out again, and that gain isn't counted.", "At charge +4 in cell 1, the program questions the state or energy in PBEsol (changed_orbitals)."]}, "run_times": ["the guest's starting places, by geometry alone, 2 runs: 10 to 11 s each on 4 vCPUs (AMD EPYC 9755).", "relaxations with a learned potential, and not DFT, 20 runs (111 atoms): 6 to 41 s each on one shared H100.", "relaxations at each charge, in r²SCAN at the searches' cutoff, in our DFT code, 2 runs (111 atoms): 310 to 337 s each on one H100.", "relaxations at each charge, in r²SCAN at the searches' cutoff, in our DFT code, 12 runs (111 atoms): 1,063 to 4,640 s each on 4 vCPUs (AMD EPYC 9755).", "relaxations of the film with the guest taken out, in r²SCAN at the searches' cutoff, in our DFT code, 8 runs (110 atoms): 301 to 982 s each on 4 vCPUs (AMD EPYC 9755).", "single points in r²SCAN, with the search for lower states, in our DFT code, 8 runs (110 atoms): 132 to 421 s each on 8 vCPUs (AMD EPYC 9755).", "single points in r²SCAN, then r²SCAN+rVV10, then PBEsol, with the search for lower states, in our DFT code, 12 runs (110 to 111 atoms): 94 to 570 s each on 8 vCPUs (AMD EPYC, AMD EPYC 9755, Intel Xeon).", "single points in HSE06, then DD-PBE0, with the search for lower states, in our DFT code, 2 runs (110 atoms): 14 to 22 s each on one H200.", "single points in HSE06, then DD-PBE0, with the search for lower states, in our DFT code, 10 runs (111 atoms): 32 to 47 s each on one H100.", "the free atom in r²SCAN, in our DFT code (1 atoms): 28 s on 8 vCPUs (AMD EPYC).", "the free atom in r²SCAN+rVV10, in our DFT code (1 atoms): 37 s on 8 vCPUs (AMD EPYC).", "the free atom in PBEsol, in our DFT code (1 atoms): 21 s on 8 vCPUs (AMD EPYC).", "the free atom in HSE06, in our DFT code (1 atoms): 31 s on 8 vCPUs (AMD EPYC).", "the free atom in DD-PBE0, in our DFT code (1 atoms): 61 s on 8 vCPUs (AMD EPYC 9755).", "the guest's own crystal, relaxed in r²SCAN, in our DFT code (2 atoms): 22 s on 8 vCPUs (AMD EPYC).", "the guest's own crystal, relaxed in r²SCAN+rVV10, in our DFT code (2 atoms): 30 s on 8 vCPUs (AMD EPYC).", "the guest's own crystal, relaxed in PBEsol, in our DFT code (2 atoms): 14 s on 8 vCPUs (AMD EPYC)."]}